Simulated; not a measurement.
{"formula": "Y3ScMg6", "space_group": "P2_1/m", "property": "Bader charges", "method": {"name": "r²SCAN, with Bader's analysis of the density", "program": "our DFT code", "known_error": "In our tests on over 100 crystals, our DFT code's and VASP's mean charges of an element differed by 0.01 e in the median, and by about 0.3 e at most, in perchlorates, where our DFT code's match a calculation with all the electrons."}, "notes": ["Sites are numbered by element in the order of the structure's list, and are given only where an element's atoms differ by 0.05 e or more.", "A Bader charge is not an oxidation state: in a salt it's usually smaller, and in an alloy it also counts how the atoms share the space.", "Our own script averages the atoms' charges, and gives any maximum of the density on a bond between two like atoms of a non-metal or metalloid to those atoms.", "Electrons between the atoms, as in an electride, count as an atom's unless the density has a maximum there."], "caution": "The crystal's structure or ground state is in some doubt; see the notes after the results.", "structure": {"cell": {"a": 9.199, "b": 5.215, "c": 11.13, "beta": 105.1}, "sites": [["Y", "2e", 0.0427, 0.25, 0.3984], ["Y", "2e", 0.2518, 0.25, 0.0075], ["Y", "2e", 0.8506, 0.25, 0.7898], ["Sc", "2e", 0.4525, 0.25, 0.5977], ["Mg", "2e", 0.1713, 0.25, 0.706], ["Mg", "2e", 0.367, 0.25, 0.3108], ["Mg", "2e", 0.5442, 0.25, 0.8916], ["Mg", "2e", 0.6449, 0.25, 0.1914], ["Mg", "2e", 0.7298, 0.25, 0.4851], ["Mg", "2e", 0.9408, 0.25, 0.0979]], "relaxed_in": "r²SCAN", "starting_structure": "a calculated one from the Alexandria database"}, "values": {"mean_charges_e": {"Y": 0.96, "Sc": 0.82, "Mg": -0.62}, "charges_of_unlike_sites_e": {"Y1": 0.94, "Y2": 0.91, "Y3": 1.04, "Mg1": -0.9, "Mg2": -0.84, "Mg3": -1.02, "Mg4": 0.69, "Mg5": -0.74, "Mg6": -0.89}, "mean_basin_volumes_Å3": {"Y": 23.7, "Sc": 19.8, "Mg": 27.8}}, "ground_state": {"method": "r²SCAN", "program": "our DFT code", "energy_above_hull_meV_per_atom": 24, "magnetic_order": "ferromagnetic", "kind_of_order_is_decided_in_this_method": false}, "notes_on_the_results": {"notes": ["The remaining notes are on the crystal's structure and ground state.", "The magnetic order is undecided, since the lowest states are too close to rank with confidence. DFT often gives a metal weak moments that the real one lacks, so this one's may not be real."]}, "run_times": {"this_property": ["Our DFT code, r²SCAN single point with Bader charges, 2 runs (20 atoms, 200 k-points, spin-polarised): 2.1 to 2.7 min each on 16 vCPUs (AMD EPYC)."]}}